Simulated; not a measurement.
{"formula": "Cu2InSeS2", "space_group": "Cc", "property": "orbital make-up of the electronic states", "method": {"name": "r²SCAN, with Löwdin's projections of the states", "program": "our DFT code", "known_error": "In our tests on 61 crystals, our DFT code and VASP agreed within 0.05 eV on a centre and 1 point on a share nine times in ten, but another choice of orbitals often changes a share by 10 to 60% of itself, and typically moves a centre by 0.1 eV, or by 0.3 for an early metal's d and 0.7 for a metal's p."}, "notes": ["Our DFT code projects the states on free atoms' orbitals, made orthogonal by Löwdin's method, and our own script averages over energy, so counts and shares are approximate.", "A shell's centre is the mean energy of the middle 80% of its filled states, over all its element's atoms, and its marks are the means around their 10% and 90% points. Its count includes its share of the bonds, so a formally empty shell has one too.", "Energies are from the Fermi level, and states are counted down to −12 eV, or −17 for In 5s, In 5p, Se 4p and S 3p. A shell may have gaps between its marks, so its centre is a mean and needn't be a level. Weight in a distant band can pull a mark far out, and the centre too.", "Densities of states are of both spins, and are converged to about 5%, except beside narrow peaks and in dips. Those at the Fermi level are averaged over about 0.1 eV, so beside a steep edge they take in its tail.", "The rest of the states lies in shells that aren't named, such as most elements' outer s, or in no orbital, as between the atoms. Most metals' empty p shells aren't projected on, so their neighbours' counts and shares take in part of that weight.", "These states are calculated without spin–orbit coupling, which would split In 5p and Se 4p."], "structure": {"cell": {"a": 6.745, "b": 11.7, "c": 6.699, "beta": 109}, "sites": [["Cu", "4a", 0, 0.0898, 0], ["Cu", "4a", 0.0071, 0.2544, 0.4813], ["In", "4a", 0.4976, 0.0906, 0.4955], ["Se", "4a", 0.4017, 0.4152, 0.1249], ["S", "4a", 0.3611, 0.0927, 0.1001], ["S", "4a", 0.3632, 0.262, 0.6253]], "relaxed_in": "r²SCAN", "starting_structure": "a calculated one from the Open Quantum Materials Database"}, "values": {"filled_shells": {"Cu 3d": {"electrons_per_atom": 9.6, "centre_eV": -2.2, "lower_mark_eV": -3.9, "upper_mark_eV": -0.9}, "In 5s": {"electrons_per_atom": 1.0, "centre_eV": -6.68, "lower_mark_eV": -13.7, "upper_mark_eV": -2.5}, "In 5p": {"electrons_per_atom": 1.5, "centre_eV": null, "lower_mark_eV": null, "upper_mark_eV": -1.4}, "Se 4p": {"electrons_per_atom": 4.7, "centre_eV": -3.2, "lower_mark_eV": -5.4, "upper_mark_eV": -0.6}, "S 3p": {"electrons_per_atom": 4.8, "centre_eV": -3.74, "lower_mark_eV": -5.8, "upper_mark_eV": -0.9}}, "states_at_the_fermi_level_per_eV_per_atom": 0.48, "mean_states_per_eV_per_atom_in_ranges_from_the_fermi_level": {"−1.5 to 0 eV": 0.9, "−0.3 to 0 eV": 0.54, "0 to 0.3 eV": 0.43, "0 to 1.5 eV": 0.11}, "shares_at_the_fermi_level_percent": {"Cu 3d": 42, "S 3p": 27, "Se 4p": 25, "In 5p": 2, "the rest": 4}, "states_at_the_fermi_level_per_eV_per_atom_of_its_element": {"Cu 3d": 0.6, "In 5s": 0.013, "In 5p": 0.046, "Se 4p": 0.71, "S 3p": 0.4}}, "ground_state": {"method": "r²SCAN", "program": "our DFT code", "energy_above_hull_meV_per_atom": 5, "magnetic_order": "none"}, "notes_on_the_results": {"notes": ["Part of In 5p lies far down, among the s bands, which pull its lower mark down to −13.5 eV, and can pull its centre too, which comes out at −6.24 eV, so neither is given as a value.", "Within 1.5 eV of the Fermi level the density of states, per eV and atom and averaged over about 0.1 eV, is highest (1.24) at −1.45 eV. It stays above half of that from −2.38 to −0.28 eV, which reaches beyond those 1.5 eV. Unaveraged, it is under 0.002, as in a gap or a very light band, from about +0.58 to +1.38 eV."]}, "run_times": {"this_property": ["Our DFT code, r²SCAN single point with density of states (12 atoms, 294 k-points, 1,584-point k-mesh for the density of states): 1.7 min on 16 vCPUs (AMD EPYC)."]}}